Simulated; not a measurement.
{"formula": "MgZrPdCu", "space_group": "F-43m", "property": "plasma frequency and Fermi velocity", "method": {"name": "r²SCAN", "program": "The DFT code and BoltzTraP2 26.3.1", "known_error": "In our tests on 28 metals, its plasma frequencies missed the measured ones by 13% in the median and were mostly too high, most of all in the magnets Fe and FeSn, at 1.7 and 2.6 times the measured."}, "notes": ["BoltzTraP2 interpolated the bands from 120 irreducible k-points. The sums over the Fermi surface are at 300 K, without spin–orbit coupling. The plasma frequency is Drude's, unscreened. All electrons are taken to have one mean free path λ, which isn't calculated. Correlations that make electrons heavier are left out."], "structure": {"cell": {"a": 6.448}, "sites": [["Mg", "4a", 0, 0, 0], ["Zr", "4b", 0.5, 0.5, 0.5], ["Pd", "4c", 0.25, 0.25, 0.25], ["Cu", "4d", 0.75, 0.75, 0.75]], "relaxed_in": "r²SCAN", "starting_structure": "a calculated one from the Alexandria database"}, "values": {"plasma_frequency_eV": 4.99, "rms_fermi_velocity_1e5_m_per_s": 4.65, "resistivity_times_mean_free_path_1e-16_ohm_m2": 9.79}, "ground_state": {"method": "r²SCAN", "program": "dft", "energy_above_hull_meV_per_atom": 23, "magnetic_order": "none"}, "notes_on_the_results": {"notes": ["On their own k-mesh, these sums have 0.74 states per eV and atom at the Fermi level."]}, "run_times": {"this_property": ["r²SCAN single point with band energies, 3 runs (4 atoms, 9×9×9 k-mesh): from 10 s (bands at 47 k-points) to 33 s (bands at 320 k-points) on 4 vCPUs (Intel Xeon), summing to 57 s.", "BoltzTraP2, band interpolation and Boltzmann transport, 2 runs (4 atoms, 3 bands): 8 s (47 irreducible k-points) and 8 s (120 irreducible k-points) on 4 vCPUs (Intel Xeon).", "Together these used 4.9 vCPU-minutes."]}}